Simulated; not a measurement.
{"formula": "Dy3Ni13B2", "space_group": "P6/mmm", "property": "magnetic moments under pressure", "method": {"name": "r²SCAN, from cells of slightly less and more volume with the shape and atoms relaxed, at 0 K", "program": "our DFT code", "known_error": "In our tests of r²SCAN on three strongly magnetic metals, the net moment's fall with pressure was within 12% of the measured one in two of them, but three times too small in YFe₂, and in 29 crystals whose d ln m/d ln V was 1 or more, another meta-GGA found no magnetic order in half, and typically differed by a factor of two in the rest; none of those tests used our PAW files with 4f in the core."}, "notes": ["The remaining notes are on the crystal's structure and ground state.", "Dy is calculated as trivalent, with its 4f electrons held in the core, so their moment and levels are left out. Its PAW file is pslibrary's, regenerated with an added f projector that was set by agreement with VASP."], "caution": "The crystal's structure or ground state is in some doubt; see the notes after the results.", "structure": {"cell": {"a": 4.895, "c": 10.793}, "sites": [["Dy", "1a", 0, 0, 0], ["Dy", "2e", 0, 0, 0.3274], ["Ni", "3g", 0.5, 0, 0.5], ["Ni", "4h", "1/3", "2/3", 0.3198], ["Ni", "6i", 0.5, 0, 0.134], ["B", "2c", "1/3", "2/3", 0]], "relaxed_in": "r²SCAN", "starting_structure": "a calculated one from the Materials Project"}, "values": {"log_moment_slope_with_log_volume": 1.86, "hydrostatic_bulk_modulus_GPa": 172}, "ground_state": {"method": "r²SCAN", "program": "our DFT code", "energy_above_hull_meV_per_atom": 3, "magnetic_order_without_4f_moments": "antiferromagnetic", "kind_of_order_is_decided_in_this_method": false}, "notes_on_the_results": {"notes": ["With 2% less and more volume (steps of 0.02 in ln V), and the shape and atoms relaxed, in the same magnetic order, the pressure changes by +3.60 and −3.28 GPa, which is a bulk modulus of 172 GPa. Each 1% of volume changes a by 0.36% and c by 0.28%.", "The integral of the spin density's size, which is 0.23 μB per atom, changes by −3.63% when squeezed and by +3.80% when stretched, so d ln m/d ln V is 1.86.", "The remaining notes are on the crystal's structure and ground state.", "The magnetic order is undecided, since the lowest states are too close to rank with confidence. DFT often gives a metal weak moments, outside its 4f shells, that the real one lacks, so this one's may not be real. In the real crystal, ordered 4f spins can induce such weak moments, and set their order."]}, "run_times": {"this_property": ["Our DFT code, r²SCAN relaxation in a fixed cell, 5 runs (36 atoms, 300 k-points, spin-polarised): from 86 s (1 step) to 6.3 min (4 steps) on 16 vCPUs, summing to 14 min."]}}